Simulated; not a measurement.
{"material": "amorphous Zn₅₄Ga₂₉Al₁₇ oxide", "nominal_atomic_percent": {"Al": 7.62, "Ga": 13.0, "O": 55.16, "Zn": 24.22}, "how_its_cells_were_made": "The learned potential PET-MAD-S 1.6 cooled 6 melts of about 97 atoms (starting temperature 3000 to 3700 K) at 66 to 230 K/ps, with its pressure corrected to DFT's, to 45% of their starting temperature, and then to 300 K in a few ps. VASP, in r²SCAN+rVV10 without spin, then relaxed each glass's atoms and volume at 0 K. Springs kept the hot anions from pairing. So fast a quench leaves more disorder than a real glass has, and the composition may really crystallise or unmix.", "cell": "Number 5 of 6. One cell's values scatter about the glass's.", "atoms_in_the_cell": {"Al": 8, "Ga": 12, "O": 53, "Zn": 23}, "structure": {"method": "A learned potential's quench, last relaxed in r²SCAN+rVV10 by our DFT code.", "cubic_cell_side_angstrom": 10.711, "positions_angstrom": {"Al": [[5.57, 4.49, 9.33], [3.92, 10.51, 8.1], [9.25, 9.64, 2.7], [5.46, 1.7, 10.11], [3.14, 3.58, 0.53], [5.59, 9.56, 0.07], [2.2, 5.36, 9.4], [3.29, 3.7, 4.04]], "Ga": [[3.78, 7.39, 7.82], [1.35, 9.13, 6.26], [6.81, 7.35, 8.96], [8.55, 5.73, 5.61], [1.06, 8.33, 8.91], [9.51, 6.2, 2.36], [1.24, 8.36, 3.25], [4.59, 9.2, 3.1], [7.0, 1.17, 3.76], [6.1, 3.41, 6.17], [9.75, 5.88, 8.71], [6.65, 0.82, 7.17]], "O": [[3.95, 1.96, 0.34], [6.22, 0.47, 0.41], [5.22, 0.15, 3.4], [2.57, 8.85, 7.7], [0.28, 9.95, 2.88], [10.71, 9.1, 7.58], [1.14, 1.53, 0.8], [6.52, 5.83, 9.89], [0.97, 7.85, 5.02], [5.56, 7.76, 7.72], [3.17, 6.91, 9.5], [8.69, 2.07, 4.08], [1.57, 4.29, 10.7], [6.24, 1.55, 5.48], [6.22, 2.5, 2.69], [3.48, 6.41, 6.33], [1.82, 4.36, 4.89], [5.45, 4.41, 7.6], [7.8, 5.07, 2.25], [8.64, 7.4, 8.65], [2.96, 3.91, 2.22], [0.73, 6.52, 9.05], [4.25, 9.7, 9.65], [10.29, 4.22, 1.88], [1.37, 9.15, 10.52], [9.38, 6.6, 0.55], [9.69, 5.46, 4.17], [4.51, 10.31, 6.45], [7.19, 4.53, 5.18], [8.95, 7.93, 2.93], [9.33, 1.78, 10.22], [2.54, 0.87, 8.31], [4.24, 3.13, 5.59], [1.5, 0.07, 5.56], [9.8, 5.33, 6.92], [5.32, 1.03, 8.47], [5.52, 8.14, 4.36], [4.59, 5.0, 3.79], [9.17, 9.97, 0.95], [7.89, 10.23, 3.6], [2.78, 9.32, 3.25], [3.95, 4.48, 10.0], [7.65, 2.42, 7.29], [2.06, 4.4, 7.95], [7.98, 7.47, 5.8], [6.95, 8.7, 10.21], [3.09, 1.82, 3.71], [9.24, 4.43, 9.67], [10.57, 2.47, 6.92], [7.45, 9.94, 6.95], [4.7, 8.7, 1.33], [0.87, 6.71, 2.57], [6.46, 3.11, 9.98]], "Zn": [[8.72, 8.25, 0.13], [0.86, 5.96, 4.62], [3.58, 4.47, 6.84], [8.89, 8.65, 7.1], [8.35, 2.88, 8.98], [2.2, 1.14, 10.08], [8.08, 0.75, 0.33], [4.65, 6.48, 4.87], [7.49, 8.28, 4.12], [1.35, 4.92, 1.96], [9.06, 2.29, 5.88], [10.54, 3.13, 0.26], [6.3, 4.4, 3.22], [1.81, 0.41, 3.66], [0.34, 10.53, 0.77], [5.92, 8.95, 6.2], [7.99, 5.16, 0.33], [1.23, 1.27, 7.02], [3.17, 8.42, 0.1], [4.52, 1.63, 2.29], [4.27, 1.05, 5.15], [9.03, 3.67, 3.19], [0.7, 4.17, 6.63]]}}, "density": {"method": "The volume that VASP's r²SCAN+rVV10 gave after the learned potential's quench.", "known_error": "It was 4% from the measured density (root mean square) in 45 oxide glasses and dense films.", "g_per_cm3": 4.6}, "thermal_conductivity": {"method": "Calculated by the harmonic theory of Allen and Feldman, in r²SCAN+rVV10 without spin, by our plane-wave PAW DFT code. That relaxed the cell's atoms again at its volume, to 0.003 eV/Å, and found its force constants by perturbation theory, at 500 eV and Γ. They were interpolated to 4×4×4 wavevectors, with the long-ranged forces of the Born charges. A mode's diffusivity sums its couplings to the others by the heat flux, and we gave that sum's delta function a Gaussian's standard deviation of 1.1 meV, which is four spacings of the lower half of the modes. The modes have Bose–Einstein statistics, and the structure is frozen at every temperature. Anharmonicity, the long free paths of sound waves, any electrons' heat and a film's interfaces are left out.", "known_error": "It usually reads low, and it failed its check on films. For about 55 bulk oxide glasses at room temperature, it gave a median 0.8 of the measured value, and 0.65 to 1.1 for eight in ten. About a quarter of those were measured as diffusivities, which we multiplied by our own heat capacities. For 19 oxide and nitride films the median was 0.8 too, but that range was 0.5 to 1.6, and it predicted the changes between one laboratory's films no better than assuming none. In–Zn and In–Ga–Zn oxides read 0.45 to 0.75, and no oxide of Hf or Zr could be checked. Other temperatures are nearly unchecked, and the cold values can be much lower still, as Si₃N₄'s was at 100 K.", "at_300_k_w_per_m_k": 0.708, "along_x_y_and_z_at_300_k_w_per_m_k": [0.717, 0.728, 0.679], "by_temperature_w_per_m_k": {"100 K": 0.42, "150 K": 0.538, "200 K": 0.616, "250 K": 0.67, "300 K": 0.708, "400 K": 0.756, "500 K": 0.783, "600 K": 0.799}}, "dielectric_response": {"method": "Perturbation theory in r²SCAN+rVV10 by our DFT code, on a shifted 2×2×2 mesh, with the ions' part from the harmonic modes at Γ. One soft mode can dominate that part in a cell.", "known_error": "These weren't themselves checked against measurements. In 356 oxide cells both constants were a median 2% above those of a method in VASP, whose static constant erred by about 25% against measured oxides. That one was 1.6 to 1.8 times too high for five of nine films with much La or Zr, and only 0.4 to 0.6 of the four highest measured constants, those of Nb₂O₅, SrTa₂O₆, LaLuO₃ and a bismuth borate.", "electronic_dielectric_constant": 3.42, "static_dielectric_constant": 10.3, "mean_born_charges_e": {"Al": 2.73, "Ga": 2.8, "O": -1.91, "Zn": 2.0}}, "notes_on_the_results": {"remarks": ["1 of the 6 melts showed Bragg peaks at first, and ended amorphous only when cooled again, faster."]}, "run_times": ["r²SCAN+rVV10 relaxation, perturbation theory with a field and Allen–Feldman sums in our DFT code (96 atoms): 563 s on 16 vCPUs (AMD EPYC)."]}